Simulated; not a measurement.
{"material": "amorphous SiO₂/largely crystalline HfO₂ with an oxide layer of Pm, at 3.6×10¹⁴ cations/cm²", "family": "thinner and thicker dipole layers between amorphous silica and largely crystalline hafnia", "design": {"dopant": "Pm", "codopant": null, "share": 50, "cations": 4}, "added_cations_1e14_per_cm2": {"Pm": 3.63}, "method": "Learned potentials made this structure. NEP89 quenched the two films, and PET-MAD relaxed them, and then, with every mass set to 25 u, melted the middle of the stack at 5000 K, held it at 3200 K for 4.5 ps, cooled it to 1400 K in 9 ps and then to 100 K, and relaxed it. r²SCAN in our DFT code at 500 eV (PAW, Γ point, dipole correction) then relaxed it for up to 12 steps, towards 0.12 eV/Å. Atoms tagged 0 stayed where the potentials put them, and those tagged 2 moved as one body. The undoped stacks' and crystalline oxides' values were calculated beforehand in our DFT code, with the same PAW files. A threshold shift is the vacuum step of a blank, which is the same stack with a layer of HfO₂, less this stack's. The learned potential is poor for open 4f shells, so it melted La in place of Pm, and only the DFT relaxation tells the two apart. There Pm is trivalent, with its 4f electrons held in the core, so their levels are left out of the gap. The blank's layer has as many cations as this one. What HSE06 adds to the blank is taken from a blank with eight. No cell was tested for whether bonds still join the silica to the hafnia.", "check_against_measurements": "At this dose the method failed its check. With La, Al and Y, mean shifts from the blank were 0.165 V off, where predicting no shift gives 0.166, though the three came out in the measured order. From the stack with no layer, which wasn't the check's zero, they were 0.05 V off. The measured values were interpolated or scaled from other doses, and the other elements and quantities are unchecked at this one. No measured shift was compared for Pm.", "limits": "There is no silicon channel, gate metal or fixed charge, and the layer was put at the interface by hand. The potentials have no explicit long-range electrostatics. PET-MAD's energies favour large dipoles more than r²SCAN's do, so it probably exaggerates differences between layers. The slab's free faces can set its gap. The melt's height is fixed by an assumed volume for each oxide, which the added thickness mostly repeats.", "note": "This is one small glass. Its step scatters from glass to glass by 0.6 to 1.2 V, depending on the layer, so only the mean of many is a prediction. A state's shares are as our DFT code divides it among the atoms, and another division would give other shares.", "caution": "Some of these results are doubtful; see the notes after them.", "zero_of_the_shifts": "The blank only adds HfO₂ to HfO₂, which should shift nothing, yet its vacuum step lies 0.21 ± 0.05 V from that of the stack with no layer, for an unknown cause. So the zero of these shifts is unsure by about that much, and those from the blank were mostly more negative than the measured ones.", "threshold_shift_of_all_cells_V": {"mean": -0.421, "standard_error": 0.082, "cells": 128, "mean_from_the_stack_with_no_layer": -0.207}, "r2SCAN": {"vacuum_step_hafnia_less_silica_eV": -1.861, "slab_gap_eV": 4.148, "highest_filled_state_shares": {"O": 0.94, "Si": 0.02, "Hf": 0.03, "Pm": 0.02}, "lowest_empty_state_shares": {"O": 0.39, "Si": 0.0, "Hf": 0.61, "Pm": 0.0}, "threshold_shift_V": 0.398, "largest_force_left_eV_per_angstrom": 0.075, "dopants": {"Pm": {"effective_coordination_number": 4.96, "oxygen_bond_angstrom": 2.33, "share_of_its_oxygens_on_Si": 0.5, "share_of_its_oxygens_on_Hf": 0.62}}, "Si_O_Si_bridges": 42, "oxygens_on_one_Si": 12, "O_O_bonds": 0}, "structure_from_the_learned_potentials": {"cell_angstrom": [10.5, 10.5, 27.0], "elements": "O Si O Si O O Si Si O Si O Si O O O O Si O O O O Si Si O O O Si O O O O O Si O O O O Si O O O O Si O O Si Si Si O O O Si O O Si O O O O O O Si Si O O O O O Si Si Si Si O O O O O Hf O Hf O Hf O O O O Hf O O O Hf O O O Hf Hf O O O O O Hf O O O Hf O O O O O Hf Hf Hf Hf Hf Hf O O Hf O O O O Hf Hf O Hf O O Hf O Hf O O O O Hf Hf Hf O O O O O Pm Pm O O Pm O O O Pm", "tags": "1100011110000011101010000110011010101000100101000000110010011111111111001212111211112212122112111112212212221221121221222122121222221111221212111111111111", "positions_angstrom": [[1.98, 1.658, 11.031], [6.345, 2.536, 10.899], [5.775, 4.204, 5.304], [0.482, 7.724, 5.947], [7.397, 4.171, 7.314], [3.912, 4.822, 12.127], [7.292, 10.32, 11.268], [5.188, 0.025, 13.412], [6.436, 3.883, 11.816], [7.151, 4.893, 5.867], [1.87, 5.605, 8.182], [2.647, 4.184, 8.193], [4.549, 8.046, 6.205], [10.038, 4.964, 7.178], [6.874, 2.75, 9.395], [5.915, 6.302, 10.869], [5.076, 6.821, 9.627], [0.224, 9.252, 5.403], [7.745, 7.73, 9.511], [6.677, 8.81, 7.318], [7.327, 1.425, 11.575], [1.114, 0.074, 5.855], [10.056, 5.0, 5.547], [2.691, 8.866, 8.108], [0.391, 0.531, 7.223], [1.574, 5.271, 11.349], [3.036, 4.944, 10.785], [0.072, 7.45, 7.523], [1.223, 1.496, 5.074], [10.432, 3.309, 10.714], [4.763, 2.152, 10.953], [8.544, 4.627, 5.043], [3.218, 9.098, 9.647], [0.797, 4.043, 5.067], [2.884, 3.725, 9.726], [3.434, 2.932, 5.358], [6.929, 10.218, 9.68], [5.918, 7.465, 6.836], [4.088, 4.281, 7.457], [10.306, 6.548, 5.065], [1.413, 6.888, 13.495], [8.363, 1.619, 7.408], [0.286, 5.98, 8.203], [8.049, 3.341, 14.312], [2.669, 10.062, 5.909], [5.368, 4.604, 12.806], [9.507, 0.617, 8.031], [7.537, 9.067, 8.664], [5.611, 6.534, 8.128], [2.092, 7.518, 5.895], [8.942, 9.605, 8.136], [4.738, 3.371, 6.261], [8.534, 9.368, 11.641], [10.081, 1.078, 9.529], [7.131, 2.637, 7.798], [1.788, 3.089, 7.32], [10.139, 5.792, 9.685], [5.706, 2.26, 7.031], [6.842, 6.506, 5.899], [8.546, 7.677, 17.422], [2.292, 8.689, 10.933], [0.342, 1.733, 10.819], [5.937, 6.256, 15.115], [4.691, 8.391, 9.784], [4.787, 9.266, 14.376], [3.614, 6.149, 9.908], [6.1, 9.762, 12.258], [10.336, 1.06, 12.193], [3.511, 1.113, 11.079], [0.059, 4.878, 10.974], [1.808, 2.898, 5.683], [3.081, 8.616, 6.543], [5.658, 7.713, 17.81], [1.964, 8.963, 21.953], [0.306, 3.226, 17.646], [5.464, 8.961, 21.949], [0.254, 8.587, 16.684], [10.403, 6.886, 17.811], [3.249, 8.349, 17.028], [3.715, 2.563, 21.515], [9.368, 10.088, 14.483], [3.879, 1.512, 17.753], [8.631, 1.89, 16.661], [5.822, 2.267, 17.109], [3.717, 4.033, 20.124], [7.216, 4.032, 20.133], [6.432, 2.897, 15.222], [1.973, 6.52, 21.898], [0.18, 5.874, 16.153], [0.214, 4.036, 20.137], [7.214, 2.559, 21.52], [9.642, 5.358, 12.213], [5.398, 10.489, 18.267], [8.964, 6.519, 21.905], [3.916, 6.566, 17.738], [0.024, 1.304, 17.768], [1.986, 5.71, 18.035], [5.396, 5.251, 18.343], [9.167, 7.376, 14.116], [1.968, 3.712, 21.945], [7.218, 1.306, 19.934], [8.617, 8.67, 15.614], [3.722, 6.561, 19.939], [0.207, 1.31, 19.939], [0.825, 3.948, 14.639], [5.467, 5.15, 20.421], [0.212, 9.281, 20.139], [7.217, 6.559, 19.943], [8.971, 5.409, 18.347], [3.713, 9.281, 20.132], [8.962, 3.71, 21.953], [1.5, 4.187, 16.558], [10.5, 5.789, 14.103], [3.716, 7.812, 21.526], [5.216, 9.194, 16.472], [0.214, 7.814, 21.533], [8.964, 5.151, 20.429], [1.943, 0.373, 18.225], [5.466, 1.267, 21.885], [7.214, 7.811, 21.529], [3.713, 1.306, 19.933], [9.034, 0.032, 18.378], [7.216, 9.278, 20.135], [5.466, 6.517, 21.899], [1.906, 9.731, 16.167], [0.213, 2.563, 21.523], [3.812, 0.376, 12.533], [5.465, 10.395, 20.416], [0.216, 6.562, 19.947], [8.962, 8.962, 21.957], [1.963, 10.398, 20.422], [5.462, 3.709, 21.946], [7.163, 6.208, 17.825], [4.406, 6.335, 15.675], [5.954, 6.039, 13.456], [3.118, 3.149, 16.99], [1.962, 1.271, 21.89], [8.963, 10.399, 20.423], [7.292, 0.926, 17.752], [1.967, 5.152, 20.423], [3.603, 0.165, 9.786], [8.96, 1.268, 21.896], [0.798, 0.938, 15.974], [7.117, 9.983, 16.344], [3.776, 0.263, 16.239], [9.773, 1.971, 14.373], [7.856, 7.016, 11.602], [5.917, 1.199, 14.21], [1.965, 9.346, 14.237], [0.129, 9.258, 12.747], [6.789, 5.172, 15.999], [5.06, 3.804, 14.158], [6.672, 7.694, 15.374], [3.349, 7.906, 12.98]]}, "structure_after_r2SCAN": {"cell_angstrom": [10.5, 10.5, 27.0], "elements": "O Si O Si O O Si Si O Si O Si O O O O Si O O O O Si Si O O O Si O O O O O Si O O O O Si O O O O Si O O Si Si Si O O O Si O O Si O O O O O O Si Si O O O O O Si Si Si Si O O O O O Hf O Hf O Hf O O O O Hf O O O Hf O O O Hf Hf O O O O O Hf O O O Hf O O O O O Hf Hf Hf Hf Hf Hf O O Hf O O O O Hf Hf O Hf O O Hf O Hf O O O O Hf Hf Hf O O O O O Pm Pm O O Pm O O O Pm", "tags": "1100011110000011101010000110011010101000100101000000110010011111111111001212111211112212122112111112212212221221121221222122121222221111221212111111111111", "positions_angstrom": [[1.977, 1.686, 10.958], [6.345, 2.568, 10.876], [5.775, 4.204, 5.304], [0.482, 7.724, 5.947], [7.397, 4.171, 7.314], [3.87, 4.9, 12.1], [7.288, 10.357, 11.214], [5.188, 0.095, 13.338], [6.431, 3.941, 11.727], [7.151, 4.893, 5.867], [1.87, 5.605, 8.182], [2.647, 4.184, 8.193], [4.549, 8.046, 6.205], [10.038, 4.964, 7.178], [6.883, 2.764, 9.381], [5.885, 6.258, 10.858], [5.06, 6.835, 9.623], [0.224, 9.252, 5.403], [7.706, 7.736, 9.519], [6.677, 8.81, 7.318], [7.344, 1.456, 11.54], [1.114, 0.074, 5.855], [10.056, 5.0, 5.547], [2.691, 8.866, 8.108], [0.391, 0.531, 7.223], [1.503, 5.295, 11.347], [2.979, 5.019, 10.773], [0.072, 7.45, 7.523], [1.223, 1.496, 5.074], [10.379, 3.329, 10.762], [4.766, 2.176, 10.928], [8.544, 4.627, 5.043], [3.248, 9.137, 9.618], [0.797, 4.043, 5.067], [2.871, 3.773, 9.738], [3.434, 2.932, 5.358], [6.918, 10.25, 9.634], [5.918, 7.465, 6.836], [4.088, 4.281, 7.457], [10.306, 6.548, 5.065], [1.212, 7.114, 13.339], [8.363, 1.619, 7.408], [0.286, 5.98, 8.203], [8.096, 3.552, 13.998], [2.669, 10.062, 5.909], [5.392, 4.782, 12.648], [9.507, 0.617, 8.031], [7.537, 9.067, 8.664], [5.611, 6.534, 8.128], [2.092, 7.518, 5.895], [8.942, 9.605, 8.136], [4.738, 3.371, 6.261], [8.514, 9.372, 11.558], [10.076, 1.105, 9.517], [7.131, 2.637, 7.798], [1.788, 3.089, 7.32], [10.102, 5.798, 9.646], [5.706, 2.26, 7.031], [6.842, 6.506, 5.899], [8.439, 7.949, 17.396], [2.308, 8.766, 10.903], [0.342, 1.758, 10.796], [5.839, 6.18, 14.998], [4.713, 8.417, 9.783], [4.77, 9.313, 14.287], [3.565, 6.227, 9.905], [6.114, 9.802, 12.218], [10.35, 1.074, 12.17], [3.509, 1.145, 11.009], [-0.01, 4.911, 10.943], [1.808, 2.898, 5.683], [3.081, 8.616, 6.543], [5.387, 7.893, 17.764], [1.805, 9.142, 21.744], [-0.053, 3.354, 17.375], [5.305, 9.14, 21.74], [0.076, 8.747, 16.458], [10.241, 7.05, 17.656], [3.048, 8.423, 16.761], [3.556, 2.742, 21.306], [9.216, 10.245, 14.388], [3.779, 1.721, 17.539], [8.197, 2.046, 16.207], [5.616, 2.424, 16.944], [3.558, 4.212, 19.915], [7.057, 4.211, 19.924], [6.589, 3.043, 15.077], [1.814, 6.699, 21.689], [0.024, 6.05, 15.98], [0.055, 4.215, 19.928], [7.054, 2.738, 21.311], [9.507, 5.488, 12.091], [5.242, 10.642, 18.085], [8.804, 6.698, 21.696], [3.741, 6.656, 17.546], [-0.041, 1.432, 17.605], [1.791, 5.818, 17.888], [5.266, 5.422, 18.14], [8.998, 7.535, 13.95], [1.809, 3.891, 21.736], [7.059, 1.486, 19.725], [8.502, 8.816, 15.518], [3.563, 6.74, 19.73], [0.048, 1.489, 19.73], [0.643, 4.079, 14.462], [5.308, 5.329, 20.212], [0.053, 9.46, 19.93], [7.058, 6.738, 19.734], [8.801, 5.619, 18.133], [3.554, 9.46, 19.924], [8.803, 3.889, 21.744], [1.233, 4.324, 16.392], [10.348, 5.939, 13.951], [3.556, 7.991, 21.317], [5.022, 9.315, 16.382], [0.055, 7.994, 21.324], [8.805, 5.33, 20.22], [1.758, 0.474, 18.047], [5.306, 1.446, 21.676], [7.055, 7.99, 21.32], [3.554, 1.485, 19.724], [8.882, 0.299, 18.134], [7.057, 9.458, 19.926], [5.307, 6.696, 21.69], [1.763, 9.88, 15.985], [0.054, 2.742, 21.314], [3.801, 0.367, 12.446], [5.306, 10.574, 20.207], [0.057, 6.741, 19.738], [8.803, 9.141, 21.748], [1.804, 10.577, 20.213], [5.303, 3.888, 21.737], [6.996, 6.471, 17.574], [4.31, 6.353, 15.544], [5.981, 6.228, 13.332], [2.826, 3.283, 16.879], [1.803, 1.45, 21.681], [8.804, 10.578, 20.214], [7.086, 1.071, 17.52], [1.808, 5.331, 20.214], [3.627, 0.209, 9.711], [8.801, 1.447, 21.687], [0.652, 1.1, 15.783], [6.941, 10.04, 16.2], [3.615, 0.398, 16.088], [9.701, 2.08, 14.18], [7.777, 7.088, 11.602], [5.869, 1.323, 14.089], [1.872, 9.543, 14.071], [-0.039, 9.312, 12.765], [6.734, 5.133, 15.899], [5.173, 4.057, 14.072], [6.62, 7.557, 15.536], [3.193, 8.142, 12.903]]}, "notes_on_the_results": {"known_limit": "Where our DFT code holds a lanthanide's 4f shell in the core, it uses pslibrary's PAW files with an added f projector. That projector was set by agreement with VASP, so a repeat in VASP isn't wholly independent. "}, "run_times": ["melt and quench of 2 cells with the learned potential PET-MAD, 64 runs (154 atoms): 2,827 to 5,290 s each on 4 vCPUs (AMD EPYC).", "r²SCAN relaxation in our DFT code, 128 runs (154 atoms): 116 to 854 s each on 16 vCPUs (AMD EPYC, Intel Xeon).", "HSE06 single point in our DFT code, 4 runs (154 atoms): 492 to 603 s each on 16 vCPUs (AMD EPYC)."]}